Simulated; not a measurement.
{"material": "amorphous P₀.₇Al₀.₃O₂.₂ on GaN", "family": "amorphous insulators on GaN and silicon carbide", "design": {"channel": "GaN", "host": "P", "guest": "Al", "share": 0.3, "nitrogen": 0}, "what": "one cell of amorphous P₀.₇Al₀.₃O₂.₂", "formula": "Al11O79P25", "method": "Quenched from the melt with the learned potential PET-MAD, which also gave the vibrations, and relaxed with its cell in r²SCAN (our DFT code). The gap with vibrations is from one snapshot, so its difference from the gap at rest is noisy. A gap is at Γ. It passes over one filled level for every 20 anions, and up to as many empty ones that are spread over fewer than ten atoms. The optical permittivity is from r²SCAN in VASP.", "check_against_measurements": {"summary": "Barriers for holes were compared with 18 photoemission values from three groups, mostly of simple oxides on GaN. A change of insulator within one group's values was 0.63 eV off, against 1.03 eV for predicting no change, but among the metal oxides alone it was hardly better than predicting no change. Barriers for electrons failed the same check (1.6 eV off, no better than no change), and oxynitrides, the interface's own dipole and the other properties are unchecked.", "properties": {"barrier for holes": {"bar": "missed, with an error in a change of 0.63 eV, where 0.5 was allowed and predicting no change gives 1.03", "least_change_taken_as_resolved": "0.65 eV"}}, "failed": {"barrier for electrons": "an error in a change of 1.63 eV, against a bar of 0.50 and 1.60 for predicting no change"}}, "known_limit": "Against 12 measured cases on GaN and SiC, ten of this method's conduction edges were within about 0.8 eV, as often high as low. MgO's was about 3 eV too low, and that of an oxide of Al and Ti 1.5 eV too high. So a change in the barrier for electrons between insulators was no better than predicting none.", "caveats": ["By our own rule, a cell is partly crystallised if its cations' strongest Bragg peak is over half a perfect crystal's. Glassy ones have 0.15 to 0.4 of it, and some lie between.", "The hybrid's gaps of these glasses can miss those of real films by about 2 eV either way. Silica's is 9.9 eV against a measured 8.9 (Afanas'ev and Stesmans, 2000), and MgO's barriers on GaN are 2.3 eV for holes and 0.1 for electrons, against a measured 1.2 and 2.8 (Supardan and colleagues, 2019)."], "quench_ps": 13.8, "partly_crystallised": false, "density_g_cm3": 1.93, "optical_permittivity_zz": 1.937, "gap_ev": {"r2scan": 4.675, "hse06": 5.806, "dielectric_dependent_pbe0": 9.389, "dielectric_dependent_pbe0_with_vibrations": 8.943}, "cations": {"Al": {"anions_around": 4.455, "median_bond_angstrom": 1.781}, "P": {"anions_around": 4.0, "median_bond_angstrom": 1.54}}, "largest_force_left_ev_angstrom": 0.054, "structure_from_learned_potential": {"lattice_angstrom": [[12.763, 0.0, 0.0], [0.0, 12.763, 0.0], [0.0, 0.0, 12.763]], "sites_fractional": [["O", 0.4493, 0.1582, 0.9282], ["P", 0.6292, 0.7555, 0.8881], ["P", 0.1851, 0.6901, 0.3729], ["O", 0.6294, 0.1625, 0.3719], ["O", 0.5957, 0.6842, 0.6661], ["O", 0.6127, 0.5311, 0.5013], ["O", 0.2123, 0.0401, 0.351], ["P", 0.8173, 0.2387, 0.7235], ["O", 0.5934, 0.5042, 0.0799], ["O", 0.7721, 0.5447, 0.2051], ["O", 0.6351, 0.1348, 0.8863], ["O", 0.022, 0.8886, 0.4169], ["O", 0.2251, 0.1427, 0.064], ["O", 0.7534, 0.7954, 0.3306], ["O", 0.4732, 0.0123, 0.7661], ["P", 0.3562, 0.3065, 0.2297], ["O", 0.2684, 0.9874, 0.7032], ["O", 0.1418, 0.3166, 0.7435], ["O", 0.9592, 0.3437, 0.9738], ["O", 0.4595, 0.2596, 0.2528], ["P", 0.5522, 0.2205, 0.9406], ["Al", 0.6787, 0.6089, 0.5903], ["P", 0.2201, 0.2397, 0.1318], ["O", 0.7262, 0.7802, 0.8225], ["P", 0.8905, 0.3807, 0.0568], ["O", 0.4308, 0.5159, 0.4385], ["Al", 0.7104, 0.237, 0.1159], ["Al", 0.58, 0.2788, 0.3223], ["P", 0.0363, 0.578, 0.245], ["O", 0.7542, 0.1498, 0.2229], ["O", 0.8155, 0.1015, 0.4076], ["O", 0.4892, 0.8513, 0.6526], ["O", 0.9106, 0.7268, 0.4375], ["O", 0.7303, 0.7088, 0.5048], ["O", 0.0993, 0.6781, 0.2806], ["Al", 0.3081, 0.4743, 0.4037], ["O", 0.9424, 0.0077, 0.5717], ["O", 0.238, 0.3789, 0.4718], ["O", 0.1563, 0.0169, 0.5392], ["P", 0.7964, 0.7838, 0.4471], ["O", 0.2214, 0.5792, 0.3948], ["Al", 0.0203, 0.3445, 0.6743], ["O", 0.3047, 0.1969, 0.7667], ["O", 0.5843, 0.2182, 0.0578], ["Al", 0.9169, 0.0032, 0.4265], ["O", 0.2796, 0.0378, 0.9101], ["O", 0.1193, 0.2957, 0.1381], ["O", 0.6889, 0.9858, 0.3126], ["P", 0.5494, 0.6108, 0.0451], ["P", 0.1419, 0.0832, 0.4286], ["Al", 0.6541, 0.4689, 0.1978], ["Al", 0.3826, 0.0907, 0.8288], ["O", 0.816, 0.2062, 0.8467], ["O", 0.7423, 0.8792, 0.1593], ["O", 0.9361, 0.2415, 0.7012], ["P", 0.1885, 0.2129, 0.7733], ["O", 0.5584, 0.3209, 0.8863], ["P", 0.8324, 0.4731, 0.7338], ["P", 0.7534, 0.122, 0.9112], ["O", 0.9283, 0.366, 0.1725], ["O", 0.3298, 0.4086, 0.2811], ["O", 0.5797, 0.5153, 0.3074], ["O", 0.6333, 0.833, 0.9798], ["O", 0.2669, 0.2182, 0.2467], ["O", 0.6573, 0.3326, 0.2229], ["P", 0.5449, 0.4828, 0.4177], ["Al", 0.7559, 0.9137, 0.7844], ["O", 0.1778, 0.1969, 0.4726], ["O", 0.1024, 0.7113, 0.4714], ["O", 0.8797, 0.9445, 0.2909], ["O", 0.8178, 0.5163, 0.8383], ["O", 0.885, 0.5121, 0.0463], ["O", 0.7747, 0.35, 0.0614], ["O", 0.0913, 0.0173, 0.9828], ["Al", 0.0487, 0.3842, 0.2318], ["O", 0.7531, 0.1674, 0.6619], ["P", 0.1387, 0.3135, 0.4574], ["O", 0.7791, 0.3568, 0.7212], ["O", 0.9481, 0.4563, 0.697], ["O", 0.3976, 0.6812, 0.6955], ["O", 0.1319, 0.1325, 0.6951], ["O", 0.8144, 0.8921, 0.4861], ["O", 0.0945, 0.3226, 0.3472], ["O", 0.2557, 0.7764, 0.356], ["O", 0.1027, 0.5069, 0.1754], ["P", 0.7264, 0.1081, 0.3303], ["O", 0.5261, 0.7698, 0.8254], ["O", 0.4399, 0.6191, 0.0158], ["P", 0.9645, 0.9238, 0.6491], ["O", 0.7835, 0.0115, 0.8769], ["P", 0.0107, 0.7897, 0.4757], ["O", 0.6486, 0.9462, 0.7119], ["O", 0.7784, 0.5364, 0.6442], ["O", 0.5923, 0.69, 0.1291], ["O", 0.0598, 0.339, 0.5413], ["O", 0.6278, 0.6435, 0.9389], ["P", 0.8444, 0.5932, 0.1247], ["P", 0.5363, 0.9694, 0.6716], ["P", 0.1681, 0.0186, 0.6597], ["P", 0.7715, 0.9058, 0.2695], ["O", 0.1483, 0.1836, 0.8868], ["Al", 0.6916, 0.7734, 0.0898], ["O", 0.8836, 0.8977, 0.7287], ["O", 0.8025, 0.6907, 0.0732], ["O", 0.9946, 0.5067, 0.3281], ["O", 0.9463, 0.6375, 0.1837], ["O", 0.5505, 0.3626, 0.4248], ["O", 0.0729, 0.9486, 0.704], ["O", 0.0257, 0.0929, 0.4071], ["P", 0.4949, 0.7393, 0.7031], ["O", 0.529, 0.0273, 0.5736], ["O", 0.993, 0.8112, 0.5958], ["P", 0.1808, 0.0816, 0.957], ["O", 0.7759, 0.1429, 0.0245], ["O", 0.3212, 0.3131, 0.1083]]}, "structure_after_r2scan": {"lattice_angstrom": [[13.043, 0.255, 0.11], [0.255, 12.192, 0.385], [0.11, 0.385, 12.65]], "sites_fractional": [["O", 0.4608, 0.1736, 0.9321], ["P", 0.6249, 0.7857, 0.8825], ["P", 0.1687, 0.6847, 0.3714], ["O", 0.6432, 0.1703, 0.389], ["O", 0.5831, 0.6867, 0.6791], ["O", 0.5842, 0.5351, 0.5137], ["O", 0.2267, 0.0217, 0.3521], ["P", 0.8354, 0.2014, 0.7276], ["O", 0.5894, 0.519, 0.0823], ["O", 0.7709, 0.5529, 0.1995], ["O", 0.6433, 0.1777, 0.8788], ["O", 0.014, 0.8687, 0.4191], ["O", 0.2386, 0.148, 0.0569], ["O", 0.7638, 0.7904, 0.3356], ["O", 0.4738, 0.0279, 0.76], ["P", 0.367, 0.2959, 0.2289], ["O", 0.2625, 0.9462, 0.7108], ["O", 0.1318, 0.3041, 0.7446], ["O", 0.9652, 0.3444, 0.9724], ["O", 0.4678, 0.2428, 0.2573], ["P", 0.5511, 0.252, 0.938], ["Al", 0.6563, 0.6047, 0.599], ["P", 0.2347, 0.242, 0.128], ["O", 0.7159, 0.8094, 0.8113], ["P", 0.8985, 0.3829, 0.0568], ["O", 0.4173, 0.5315, 0.4269], ["Al", 0.7072, 0.251, 0.1181], ["Al", 0.5779, 0.2824, 0.3276], ["P", 0.0279, 0.5881, 0.2392], ["O", 0.7558, 0.1611, 0.2277], ["O", 0.8281, 0.1045, 0.4087], ["O", 0.487, 0.8685, 0.6403], ["O", 0.9018, 0.7061, 0.4618], ["O", 0.717, 0.7038, 0.5114], ["O", 0.0826, 0.6899, 0.2806], ["Al", 0.3072, 0.4688, 0.3963], ["O", 0.9494, 0.0012, 0.5642], ["O", 0.2451, 0.3658, 0.4723], ["O", 0.1575, 0.9915, 0.5403], ["P", 0.7925, 0.776, 0.4583], ["O", 0.209, 0.5665, 0.375], ["Al", 0.0184, 0.3286, 0.6664], ["O", 0.3029, 0.1954, 0.7704], ["O", 0.5861, 0.2471, 0.0542], ["Al", 0.9288, 0.9979, 0.4198], ["O", 0.3068, 0.0287, 0.9213], ["O", 0.1375, 0.307, 0.1334], ["O", 0.6986, 0.9895, 0.3244], ["P", 0.5499, 0.6356, 0.046], ["P", 0.152, 0.0644, 0.4259], ["Al", 0.6497, 0.4894, 0.203], ["Al", 0.397, 0.1032, 0.84], ["O", 0.8323, 0.1954, 0.8537], ["O", 0.7429, 0.8909, 0.1627], ["O", 0.9482, 0.2104, 0.6962], ["P", 0.1879, 0.196, 0.7717], ["O", 0.5378, 0.3585, 0.8808], ["P", 0.8152, 0.4379, 0.7219], ["P", 0.7477, 0.1269, 0.919], ["O", 0.9392, 0.3628, 0.1716], ["O", 0.3403, 0.4013, 0.279], ["O", 0.5813, 0.5377, 0.3152], ["O", 0.6252, 0.8615, 0.975], ["O", 0.2784, 0.2078, 0.2441], ["O", 0.6508, 0.3455, 0.226], ["P", 0.5313, 0.4953, 0.4195], ["Al", 0.7505, 0.9559, 0.7582], ["O", 0.1833, 0.18, 0.471], ["O", 0.0903, 0.6822, 0.4778], ["O", 0.8838, 0.9458, 0.2867], ["O", 0.7974, 0.454, 0.8335], ["O", 0.8896, 0.5221, 0.0425], ["O", 0.7853, 0.356, 0.0652], ["O", 0.1329, 0.984, 0.0158], ["Al", 0.0559, 0.3886, 0.2265], ["O", 0.7871, 0.1019, 0.6922], ["P", 0.1479, 0.3041, 0.4541], ["O", 0.7786, 0.3125, 0.6911], ["O", 0.9291, 0.4354, 0.6811], ["O", 0.3898, 0.704, 0.7149], ["O", 0.1471, 0.1189, 0.6863], ["O", 0.8125, 0.8864, 0.4941], ["O", 0.1108, 0.3232, 0.3416], ["O", 0.2344, 0.7768, 0.3667], ["O", 0.0973, 0.5223, 0.1665], ["P", 0.7356, 0.1141, 0.3387], ["O", 0.5205, 0.8007, 0.8247], ["O", 0.4423, 0.6551, 0.0216], ["P", 0.9647, 0.9165, 0.6523], ["O", 0.759, 0.01, 0.8862], ["P", 0.0015, 0.7682, 0.4886], ["O", 0.6403, 0.9684, 0.6834], ["O", 0.7541, 0.514, 0.6425], ["O", 0.597, 0.7084, 0.1304], ["O", 0.0657, 0.3306, 0.5356], ["O", 0.6258, 0.6657, 0.9378], ["P", 0.8426, 0.6053, 0.1175], ["P", 0.5268, 0.9915, 0.6561], ["P", 0.1705, 0.993, 0.6618], ["P", 0.778, 0.9079, 0.2721], ["O", 0.1483, 0.1481, 0.8828], ["Al", 0.6905, 0.7965, 0.0834], ["O", 0.8803, 0.9005, 0.7313], ["O", 0.799, 0.7072, 0.0588], ["O", 0.9904, 0.5053, 0.3216], ["O", 0.9367, 0.6524, 0.1785], ["O", 0.5357, 0.3688, 0.4235], ["O", 0.0679, 0.9371, 0.7099], ["O", 0.0399, 0.0808, 0.3962], ["P", 0.4872, 0.7569, 0.7104], ["O", 0.5034, 0.0613, 0.5612], ["O", 0.9918, 0.7949, 0.608], ["P", 0.2041, 0.0603, 0.9684], ["O", 0.7636, 0.1414, 0.0333], ["O", 0.3369, 0.3126, 0.1054]]}, "run_times": ["r²SCAN and HSE06 on the channel's crystal in our DFT code (4 atoms): 11 s on 16 vCPUs (Intel Xeon).", "melt, quench and vibrations of the glass with PET-MAD, 6 runs (115 atoms): 2,138 to 3,183 s each on 4 vCPUs (AMD EPYC).", "r²SCAN relaxation of the glass in our DFT code, 6 runs (115 atoms): 130 to 1,609 s each on 16 vCPUs (AMD EPYC, Intel Xeon).", "levels of the glass in our DFT code, once with HSE06 and twice with dielectric-dependent PBE0, 6 runs (115 atoms): 221 to 770 s each on 16 vCPUs (AMD EPYC, Intel Xeon).", "melt and quench of the insulator on the channel with PET-MAD, 10 runs (292 atoms): 754 to 2,223 s each on 16 vCPUs (AMD EPYC, Intel Xeon).", "r²SCAN relaxation of the stack in our DFT code, 10 runs (382 atoms): 511 to 1,239 s each on 16 vCPUs (AMD EPYC, Intel Xeon)."]}